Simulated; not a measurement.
{"formula": "Mg6CdZnO8", "space_group": "P4/mmm", "property": "point defect", "of": {"defect": "Zn on Mg's site", "site": ["Mg", "1b", 0, 0, 0.5]}, "method": {"name": "r²SCAN supercell at one k-point, searched from several starting structures in PBEsol, corrected for its size, and set against HSE06's band edges", "program": "VASP 6.6.1, with our DFT code for the band edges and the permittivity, and pydefect 0.10.1 for the correction"}, "notes": ["An electron that might trap itself beside it wasn't sought. Only the nearest neighbours are listed, so longer bonds may be left out. HSE06 often makes so wide a gap too narrow, by a few tenths of an eV or, in the widest, by over 2 eV, so levels may lie further from one edge or both than is given, and one just inside the true gap may be missed. The edges' error also passes into the formation energies of charged states, and of those with a shallow or localised carrier.", "The remaining notes are on the crystal's structure and ground state.", "The gap of an oxide of Zn, Cd, In or tetravalent Sn in r²SCAN is often half the real one."], "caution": "Some of these results are doubtful; see the notes after them.", "structure": {"cell": {"a": 4.32, "c": 8.57}, "sites": [["Mg", "1a", 0, 0, 0], ["Mg", "1b", 0, 0, 0.5], ["Mg", "4i", 0, 0.5, 0.2565], ["Cd", "1c", 0.5, 0.5, 0], ["Zn", "1d", 0.5, 0.5, 0.5], ["O", "2e", 0, 0.5, 0.5], ["O", "2f", 0, 0.5, 0], ["O", "2g", 0, 0, 0.25], ["O", "2h", 0.5, 0.5, 0.2651]], "relaxed_in": "r²SCAN", "starting_structure": "a calculated one from the Materials Project"}, "values": {"host_band_gap_eV": 2.96, "stable_charges": [0], "transition_levels": [], "formation_energy_with_fermi_level_at_valence_band_top_eV": {"0": 0.21}, "formation_energy_with_fermi_level_in_mid_gap_eV": 0.21, "growth_for_these_energies": {"favours_the_defect": "most", "chemical_potentials_from_elements_at_0_K_eV": {"Zn": -2.17, "Mg": -4.85}, "in_equilibrium_with": ["the phases into which the crystal would decompose, in its place", "solid MgO from the Materials Project", "solid ZnO from the Materials Project"]}}, "ground_state": {"method": "r²SCAN", "program": "our DFT code", "energy_above_hull_meV_per_atom": 79, "magnetic_order": "none"}, "notes_on_the_results": {"notes": ["Charges from +2 to −2 were calculated, in a supercell of 80 atoms whose images lie 9.6 Å apart. There, at one mean-value k-point, away from Γ, VASP relaxed 19 defect structures with PBEsol, and then, with r²SCAN, the best at each charge that the defect held. A relaxation stops, often at its first step in the second functional, once it is predicted to gain under 4 meV more in the first or 8 meV in the second, and that gain is counted. One that runs out of steps may have up to 50 meV left. The size correction (after Kumagai and Oba) uses a static permittivity of 12.9 to 15.3 by axis. Of three sites it is on the one that is lowest at a charge of 0, by 0.00 and 0.02 eV in PBEsol. Its other charges were started only there, and on another site its levels may differ.", "Aligned by the mean electrostatic potential, HSE06's valence-band top lies 0.78 eV below r²SCAN's, and its conduction-band bottom 0.14 eV above r²SCAN's, whose gap is 2.04 eV with the supercell's settings. Unless it is said below, a deep level stays put while those edges move, so its depth changes by that edge's shift.", "The defect is neutral at every Fermi level, with no level in the gap.", "At a charge of 0, it has 6 O at 2.18 Å, where Mg had 6 O at 2.15 Å.", "These energies put the crystal 79 meV per atom above its competing phases of other formulas, so it is taken as level with them, which narrows the chemical potentials' range or fixes them.", "With the Fermi level at the valence-band top, the formation energy is 4.51 eV at a charge of +2. By these runs that charge is never stable, and in a larger cell the defect may not keep it.", "O₂ is taken as no richer than at 1000 K and 1 bar, and all else is at 0 K. No growth is in equilibrium with so unstable a crystal. Its own atoms' chemical potentials are on average 0.08 eV higher than those that are used, and one element's may be many times that, which would shift the formation energies, but not the levels.", "Another form of this crystal is 1 meV per atom lower, so this one may be unstable to a distortion that this supercell can't hold."], "on_the_method": {"known_error": "This sort of defect wasn't checked systematically, but donors' levels deeper than 0.1 eV were 0.4 eV from measured ones on average, and anion vacancies' 0.6 eV; formation energies were 0.5 eV off for Schottky and Frenkel pairs, nearly all in halides, and a like calculation of neutral oxygen vacancies was 0.8 eV off."}}, "run_times": {"this_property": ["Our DFT code, r²SCAN single point (16 atoms, 64 k-points): 8 s on 4 vCPUs (Intel Xeon).", "Our DFT code, HSE06 single point (16 atoms, 64 k-points): 21 s on 16 vCPUs (Intel Xeon).", "Our DFT code, r²SCAN single point with band energies (16 atoms, 128 k-points, bands at 4 k-points): 10 s on 4 vCPUs (Intel Xeon).", "Our DFT code, r²SCAN DFPT Γ-point phonons, permittivity and Born charges with their ground state (16 atoms, 64 k-points, further k-points of its own for the field's response): 37 s on 16 vCPUs (AMD EPYC).", "pydefect, finite-size charge corrections, 15 runs: 2 to 3 s each on 4 vCPUs (AMD EPYC), summing to 32 s.", "Its runs, timed or not, include those on the perfect crystal, and any on an element, but not those behind its hull of competing phases."]}}